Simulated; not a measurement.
{"formula": "Ag9InGa2", "space_group": "P4/mmm", "property": "optical response and colour of a metal", "method": {"name": "r²SCAN", "program": "dft", "known_error": "In our tests on 21 metals, its reflectance near 633 nm missed the measured one by 4 percentage points in the median, but by 19 to 28 in copper, TiN and AuAl₂, and in an earlier test by 38 in VN."}, "notes": ["The spectrum is that of independent particles, without local fields or spin–orbit coupling. The free electrons' damping isn't calculated, but taken as 0.1 eV. The transitions between bands are smeared by 0.1 eV, and their lifetimes, which would smooth peaks and dips, are left out.", "A reflectance is a flat surface's at normal incidence, and the colour is that of its mirror reflection in daylight. They and ε are means over polarisations. The film is free-standing and has that mean ε, and the sunlight is AM1.5G. The sphere is far smaller than the wavelength, and a value for a range is a mean over photon energy.", "r²SCAN puts the filled d bands of Ag too high, so any transitions from them begin too low, in a true metal by some tenths of an eV.", "The lowest plasmon is taken as the first energy at which ε₁ rises through zero with an ε₂ under 2, or under 5 if that zero is sharp."], "values": {"unscreened_plasma_energy_of_free_electrons_eV": 7.91, "least_unscreened_plasma_energy_over_polarisations_eV": 7.66, "polarisation_of_plasmon_and_onset": "none, as they are those of the mean ε", "lowest_plasmon_eV": null, "interband_onset_eV": null, "reflectance_percent": {"450 nm": 65, "550 nm": 89, "633 nm": 90, "650 nm": 90}, "permittivity_at_633_nm": {"ε1": -22, "ε2": 6.2}, "interband_ε2": {"0.5 eV": 46, "0.75 eV": 26, "1 eV": 33, "1.25 eV": 25, "1.5 eV": 13, "2 eV": 4.9, "3 eV": 5.2, "5 eV": 3.7}, "plasmonic_quality_−ε1/ε2_at_633_nm": 3.5, "colour_CIELAB": {"L*": 95, "a*": -5, "b*": 15, "C*": 16}, "sunlight_absorbed_by_an_opaque_piece_percent": 15, "daylight_through_a_10_nm_film_percent": 42, "width_of_hyperbolic_range_eV": 0.0, "absorption_of_a_small_sphere_in_water_um2_per_um3": {"400 to 700 nm": 25, "700 to 1350 nm": 1.4}, "mean_interband_ε2_from_800_to_2500_nm": 27}, "structure": {"cell": {"a": 4.1, "c": 12.434}, "sites": [["Ag", "1a", 0, 0, 0], ["Ag", "2e", 0, 0.5, 0.5], ["Ag", "2g", 0, 0, 0.3373], ["Ag", "4i", 0, 0.5, 0.174], ["In", "1c", 0.5, 0.5, 0], ["Ga", "2h", 0.5, 0.5, 0.3362]], "relaxed_in": "r²SCAN", "starting_structure": "a calculated one from the Alexandria database"}, "ground_state": {"method": "r²SCAN", "program": "dft", "energy_above_hull_meV_per_atom": 32, "magnetic_order": "none"}, "notes_on_the_results": {"notes": ["The free electrons' plasma energy is 7.91 eV (8.0 across c and 7.7 along c). The mean ε₁ first rises through zero at 8.41 eV, but with an ε₂ of 2.1 that is too damped to count as a plasmon. With such a loss a zero counts only if its width is under a fifth of its energy, and this one's width is more than that energy. The mean ε has no plasmon up to 23 eV.", "Up to 8 eV, the mean ε₂ of the transitions between bands has a local peak of 5.8 at 3.2 eV. It is already over 1 at 0.3 eV, the lowest energy that is looked at, so no onset is given.", "The absorption of a small sphere of it in water has no strong, clear peak between 0.5 and 5 eV, but rises to 113 μm² per μm³ by 5 eV. The sphere's plasmon needs ε₁ near −3.5 and a small ε₂."]}, "run_times": {"this_property": ["r²SCAN single point with independent-particle optics (12 atoms, 288 k-points, 171 bands, k·p interpolation between the k-points): 3.1 min on 4 vCPUs (Intel Xeon)."]}}